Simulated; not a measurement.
{"formula": "Na2TiSe3", "space_group": "C2/m", "property": "relaxed structure and formation energy", "method": {"name": "r²SCAN", "program": "dft", "known_error": "On compounds other than oxides and halides in our tests, it missed measured formation enthalpies by 0.06 eV per atom and volumes by 1.6% on average. Its competing phases and elements may have used any of our builds. Put on one zero, their energies agreed within 0.13 meV per atom in nine of ten, but about one magnetic run in fifty ended in another state."}, "notes": ["A learned potential took the relaxation's first steps, and DFT finished it. No distortion of lower symmetry was looked for, except any that an order of spins or orbitals brings, so the crystal may be unstable against one.", "The hull is built from a list of measured and predicted phases of these elements, in the same method. Most of those were relaxed by a learned potential and then loosely by DFT, which in a few left the potential's cell as it was.", "In our tests the cohesive energies of 22 transition metals missed by 0.4 eV per atom on average, and a compound carries its elements' errors in proportion.", "A label such as Na1 counts that element's sites, in the structure's order.", "The formation energy is relative to bcc Na, ω-Ti (lower in r²SCAN than its usual form) and trigonal Se.", "Our list of phases has no other structure of this formula, so none was compared."], "structure": {"cell": {"a": 6.75, "b": 11.73, "c": 7.187, "beta": 108.7}, "sites": [["Na", "2a", 0, 0, 0], ["Na", "2d", 0, 0.5, 0.5], ["Na", "4g", 0, 0.3464, 0], ["Ti", "4h", 0, 0.1703, 0.5], ["Se", "4i", 0.2024, 0, 0.7122], ["Se", "8j", 0.2416, 0.1854, 0.2839]], "relaxed_in": "r²SCAN", "before_relaxation": {"source": "a calculated one from the Alexandria database", "space_group": "C2/m", "cell": {"a": 6.787, "b": 11.825, "c": 7.279, "beta": 108.68}, "sites": [["Na", "2a", 0, 0, 0], ["Na", "2d", 0, 0.5, 0.5], ["Na", "4g", 0, 0.3475, 0], ["Ti", "4h", 0, 0.1715, 0.5], ["Se", "4i", 0.1989, 0, 0.7096], ["Se", "8j", 0.2408, 0.1866, 0.2845]]}}, "values": {"formation_energy_eV_per_atom": -1.349, "energy_above_hull_meV_per_atom": 0, "cohesive_energy_eV_per_atom": 3.75, "band_gap_eV": 0.97, "gap_is_direct": false, "least_direct_gap_eV": 1.11, "density_g_per_cm3": 4.08, "volume_Å3_per_atom": 22.46, "magnetic_order": "none", "dimensions_of_bonding": 3, "is_polar": false, "nearest_neighbours_Å": {"Ti–Se": 2.57, "Na–Se": 2.82}, "neighbours": {"Na1": "6 Se (2 at 2.82 and 4 at 3.07 Å) [NaSe₆ octahedron, angles 78 to 102°]", "Na2": "6 Se (2 at 2.89 and 4 at 2.91 Å) [NaSe₆ octahedron, angles 83 to 97°]", "Na3": "6 Se (2 at 2.87, 2 at 2.98 and 2 at 3.10 Å) [NaSe₆ octahedron, angles 76 to 106°]", "Ti": "6 Se (2 at 2.57, 2 at 2.59 and 2 at 2.62 Å) [TiSe₆ octahedron, angles 80 to 97°]", "Se1": "2 Ti at 2.62 Å and 4 Na (1 at 2.82, 1 at 2.89 and 2 at 2.98 Å)", "Se2": "2 Ti at 2.57 and 2.59 Å (97° apart) and 4 Na at 2.87 to 3.10 Å"}, "shortest_distances_of_other_pairs_Å": {"Na–Na": 3.6, "Ti–Ti": 3.86, "Na–Ti": 3.87}, "lowest_mixture_of_other_formulas": [{"formula": "Na4TiSe4", "space_group": "C2/c", "share_of_atoms": 0.75, "formation_energy_eV_per_atom": -1.349, "structure_is_from": "the Materials Project"}, {"formula": "TiSe2", "space_group": "P-3m1", "share_of_atoms": 0.25, "formation_energy_eV_per_atom": -1.297, "structure_is_from": "the Materials Project"}], "energy_above_that_mixture_meV_per_atom": -13}, "notes_on_the_results": {"notes": ["Through their 6 Se, Na1 and Na3 each share edges with 8 Na and 4 Ti, and corners with 2 Na (Na–Se–Na 166 to 168°) and 4 Ti. Through its 6 Se, Na2 shares edges with 6 Na and 6 Ti, and corners with 6 Na (Na–Se–Na 166 to 168°). Through its 6 Se, Ti shares edges with 9 Na and 3 Ti, and corners with 6 Na.", "The relaxed crystal is itself among the listed phases, one built by analogy with a form of Na₂ZrSe₃.", "No moments survive from a start with parallel spins.", "The band gap is indirect, from Γ to a point near k = (0.46, 0.44, −0.24). The least direct gap lies at Γ. Here k is in the reciprocal axes of the conventional cell.", "At its size, the gap in r²SCAN is typically 20 to 40% too narrow, by our tests, and can be under half the real one."]}, "run_times": {"relaxation_and_ground_state": ["The learned potential PET-MAD, first guess at the structure, which DFT may not use (12 atoms): 12 s on 4 vCPUs (AMD EPYC).", "r²SCAN single point, 2 runs (12 atoms): 21 s (36 k-points, spin-polarised) and 32 s (160 k-points) on 4 vCPUs (Intel Xeon).", "r²SCAN single point (12 atoms, 192 k-points): 6 s on 16 vCPUs (AMD EPYC).", "r²SCAN relaxation (12 atoms, 80 k-points, 5 steps): 8 s on 16 vCPUs (AMD EPYC).", "r²SCAN single point with band energies (12 atoms, 100 k-points, bands at 151 k-points): 15 s on 16 vCPUs (Intel Xeon).", "r²SCAN single point with band energies, 2 runs (12 atoms, 100 k-points): 25 s (bands at 17 k-points) and 28 s (bands at 32 k-points) on 4 vCPUs (Intel Xeon).", "Together these used 16 vCPU-minutes."]}}